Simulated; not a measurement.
{"title": "In(CH₃)₃(g) → In(CH₃)₂* + CH₃*, at two bonded surface atoms (bare In and bare P) on InP(111)A-2×2", "sort": "dissociative adsorption", "process": "epitaxy on InP from the vapour, or its doping, pretreatment or contamination", "equation": "In(CH₃)₃(g) → In(CH₃)₂* + CH₃*", "surface": "InP(111)A-2×2: one In vacancy in each 2×2 unit. It is clean. The site is two bonded surface atoms (In and P), which are bare. In the equation, * marks a group on the surface.", "molecules": ["trimethylindium"], "series": [{"series": "dissociative adsorption, as the face changes (reaction: In(CH₃)₃(g) → In(CH₃)₂* + CH₃*; crystal: InP; cover of the other sites: none)", "what_changes": "the face", "here": "(111)A-2×2, at two bonded surface atoms (bare In and bare P)"}, {"series": "dissociative adsorption, as the crystal changes (reaction: In(CH₃)₃(g) → In(CH₃)₂* + CH₃*; face: (111)A-2×2; cover of the other sites: none; site: two bonded surface atoms)", "what_changes": "the crystal", "here": "InP, at two bonded surface atoms (bare In and bare P)"}, {"series": "dissociative adsorption, as the reaction changes (crystal: InP; face: (111)A-2×2; cover of the other sites: none; at two bonded surface atoms (bare In and bare P))", "what_changes": "the reaction", "here": "In(CH₃)₃(g) → In(CH₃)₂* + CH₃*"}], "method": {"slab": "The slab has 8 atomic layers, and was built at the bulk's r²SCAN+rVV10 lattice constants. Its lowest two layers are held, as is the underside's ending of H on three dangling bonds in four. The top's reconstruction and cover were chosen, and weren't tested against others. For this record DFT relaxed all but the 33 held atoms of the slab's 102 (In₄₅P₄₈H₉), in a periodic cell of 14.42 by 14.42 Å at 60° (1.80 nm²) that is 30 Å high.", "dft": "Plane-wave PAW DFT in our DFT code, with a cutoff of 510 eV (around which the plane waves fade out), a 2×2 mesh of k-points shifted from Γ by 0.5 and 0.5 of a step, Gaussian smearing of 0.02 eV and a dipole correction. Each gas is one molecule in a box, at the same cutoff. Structures were converged on r²SCAN+rVV10's own forces, to 0.03 eV/Å unless a doubt says otherwise, by our optimiser, in which a learned potential only chooses the next point. Each energy is then a single point with a search for lower electronic states, magnetic ones included. The values in HSE06-D3(BJ), rev-vdW-DF2, RPBE and ωB97M-V are such single points on r²SCAN+rVV10's structures, and not those methods' own minima or saddles. RPBE has no dispersion term, so can put a state that dispersion binds, as it does a large adsorbed molecule, far too high. The values on a finer k-mesh are single points on the same structures. VASP 6.6.1 repeated r²SCAN+rVV10's single points, with its own PAW datasets and a cutoff of 600 eV.", "search": "Paths were searched with the potential PET-MAD (PET-MAD-S 1.6, learned from r²SCAN without spin), with D3(BJ) added. From 2 choices of reacting atoms it relaxed 112 poses with the bonds half made, tried to climb from 16 of them to saddles, and drove the bonds from 10 other starts, and found 10 paths, repeats included. The choices were of these sorts: In(CH₃)₂ goes to the In atom and CH₃ to the P atom; In(CH₃)₂ goes to the P atom and CH₃ to the In atom. One of the lowest paths was then tried in DFT. A lower path, or another reaction altogether, may exist. Any barrier between the gas and the path's start wasn't searched for in DFT.", "zero_point_terms": "They are harmonic, from the vibrations of 19 atoms at and around the reacting bonds, with all the others held. Each is for r²SCAN+rVV10's own states, and needn't suit a method whose value is between others."}, "known_errors": ["This sort of step missed our check against measurements. Against 3 measured activation energies of hydrides' and HCl's sticking on Si(001) and Ge(001), with zero-point terms added and the lowest of our mechanisms for each, r²SCAN+rVV10 was off by 0.33 eV on average (98% of their mean size), and too low in each. On the same structures the error was 0.26 eV (77%) in HSE06-D3(BJ), 0.21 eV (62%) in rev-vdW-DF2, 0.19 eV (57%) in RPBE. An apparent activation energy of sticking is only a rough measure of the saddle's energy from the gas.", "In 94 random steps of this kind, a second search with two to four times the tries found a path more than 0.1 eV lower, or one with no barrier, in 6, where barriers averaged 1.0 eV. Six slower ones hadn't ended, and neither search can find a mechanism that wasn't among its routes.", "On our structures, mostly of non-metals, VASP's single points repeated 133 of r²SCAN+rVV10's barriers to 0.008 eV on average (1% of their mean size), and 159 reaction energies to 0.012 eV (1%). A finer k-mesh moved such values by under 0.01 eV on average (under 1%), and by 0.17 eV at most.", "Energies are electronic ones, extrapolated to no smearing, with no zero-point, thermal or entropy terms and no spin–orbit coupling. They hold for this slab and coverage, and the slab's size wasn't varied for this case."], "reacting_bonds": {"site_and_mechanism": "In(CH₃)₂ goes to the P atom and CH₃ to the In atom", "bonds_to_form": ["In103–P13", "C104–In4"], "bonds_to_break": ["In103–C104"]}, "outcome": "No barrier was found along this path. DFT followed it downhill to the reacted state. It starts 0.41 eV below the reactants apart, with the gas's nearest atom 3.4 Å from one of the surface's. That took a rough scan of the bonds' lengths out of a shallow minimum, which rose by no more than 0.01 eV. The gas can also stay whole, as the adsorbed complex, and the barrier from that is unknown.", "values": [{"quantity": "barrier from the path's start to its end", "definition": "No saddle was found, in r²SCAN+rVV10. The other methods didn't test that.", "eV": {"r²SCAN+rVV10": 0.0}}, {"quantity": "adsorption energy", "definition": "The energy of the adsorbed complex less that of the reactants apart. It's negative where the gas binds, before it reacts. Only places near the reacting sites were searched.", "eV": {"r²SCAN+rVV10": -0.99, "HSE06-D3(BJ)": -1.11, "rev-vdW-DF2": -0.74, "RPBE": 0.12, "ωB97M-V": -1.01, "r²SCAN+rVV10 on a finer k-mesh": -0.99, "r²SCAN+rVV10 in VASP": -1.0}, "agreement": "The slab's 4 methods with dispersion agree on the sign, and span 0.37 eV, or 37% of r²SCAN+rVV10's value. RPBE, without dispersion, has the opposite sign to r²SCAN+rVV10.", "zero_point_term_to_add_eV": {"r²SCAN+rVV10": 0.02}}, {"quantity": "reaction energy", "definition": "The energy of the path's end less that of the reactants apart. It's negative where the step releases energy. The product is the minimum in which this path ends, and may not be the lowest.", "eV": {"r²SCAN+rVV10": -1.77, "HSE06-D3(BJ)": -1.96, "rev-vdW-DF2": -1.41, "RPBE": -0.51, "ωB97M-V": -1.73, "r²SCAN+rVV10 on a finer k-mesh": -1.77, "r²SCAN+rVV10 in VASP": -1.77}, "agreement": "The slab's 4 methods with dispersion agree on the sign, and span 0.55 eV, or 31% of r²SCAN+rVV10's value. RPBE, without dispersion, has the same sign as r²SCAN+rVV10.", "zero_point_term_to_add_eV": {"r²SCAN+rVV10": 0.05}}], "states": {"about": "All of these are r²SCAN+rVV10's, unless a key names another method. An atom's number is its place in the cell, and a bonded neighbour is any atom within about 1.3 times the sum of the covalent radii, which at a saddle can be a mere contact. Energies count from the surface before the step, with any arriving gas far away. A slab's gap and edges are those of the whole thin slab at its k-points, surface states and underside included, so they aren't the material's own. Those points omit Γ, so they can overstate even the slab's gap, and serve only to compare states. Where a molecule has no bound empty level, its LUMO is a state of its box. The dipole is the whole cell's, and is positive where its positive end is on top.", "in_order": [{"state": "the surface before the step", "is": "a minimum", "bonded_neighbours_Å": {"In4": "P13 2.50, P17 2.50, P14 2.59", "P13": "In3 2.50, In4 2.50, In25 2.60"}, "bader_charges_e": {"In4": 0.82, "P13": -0.75}, "gap_eV": {"r²SCAN+rVV10": 1.49, "HSE06-D3(BJ)": 1.88}, "band_edges_from_the_vacuum_eV": {"r²SCAN+rVV10": {"highest_filled": -4.51, "lowest_empty": -3.02}, "HSE06-D3(BJ)": {"highest_filled": -4.69, "lowest_empty": -2.81}}, "dipole_e_Å": 0.15}, {"state": "the arriving gas", "is": "a molecule of InC₃H₉", "lengths_Å": {"In103–C104": 2.17}, "bonded_neighbours_Å": {"In103": "C112 2.17, C108 2.17, C104 2.17", "C104": "H106 1.09, H107 1.09, H105 1.09, In103 2.17"}, "bader_charges_e": {"In103": 1.23, "C104": -0.38}, "homo_lumo_gap_eV": {"r²SCAN+rVV10": 4.76, "HSE06-D3(BJ)": 5.4}}, {"state": "the adsorbed complex", "is": "a minimum off the path, the lowest that was found with the gas whole, which may lie at another site", "energy_eV": -0.99, "lengths_Å": {"In103–C104": 2.2, "In103–P13": 2.8, "In103–In4": 3.59}, "bonded_neighbours_Å": {"In4": "P17 2.50, P13 2.51, P14 2.59", "P13": "In3 2.51, In4 2.51, In25 2.59, In103 2.80", "In103": "C108 2.17, C104 2.20, C112 2.22, P13 2.80", "C104": "H106 1.09, H105 1.09, H107 1.10, In103 2.20"}, "bader_charges_e": {"In4": 0.91, "P13": -0.89, "In103": 1.23, "C104": -0.4, "sum over the atoms from the gas": -0.13}, "gap_eV": {"r²SCAN+rVV10": 1.51, "HSE06-D3(BJ)": 1.91}, "dipole_e_Å": 0.01}, {"state": "the path's start", "is": "no minimum, but the point from which DFT's free relaxation began, as the potential's search placed it", "energy_eV": -0.41, "lengths_Å": {"In103–P13": 4.06, "C104–In4": 3.76, "In103–C104": 2.18}}, {"state": "the path's end", "is": "a minimum", "energy_eV": -1.77, "lengths_Å": {"In103–P13": 2.61, "C104–In4": 2.18, "In103–C104": 4.29}, "bonded_neighbours_Å": {"In4": "C104 2.18, P17 2.56, P13 2.60, P14 2.65", "P13": "In3 2.49, In25 2.57, In4 2.60, In103 2.61", "In103": "C112 2.18, C108 2.21, P13 2.61, P21 2.68", "C104": "H106 1.09, H107 1.09, H105 1.09, In4 2.18"}, "bader_charges_e": {"In4": 1.03, "P13": -0.95, "In103": 1.18, "C104": -0.36, "sum over the atoms from the gas": -0.06}, "gap_eV": {"r²SCAN+rVV10": 1.53, "HSE06-D3(BJ)": 1.92}, "dipole_e_Å": -0.06, "other_bonds_since_the_reactants": "P21–In103 formed"}]}, "structures": {"about": "Positions in Å of the reacting groups and the atoms that hold them, with the vacuum along +z. The slab is periodic in its plane, so two bonded atoms may be printed a cell apart. The minima and saddles are r²SCAN+rVV10's.", "the path's start": "In3 13.13 2.26 17.86; In4 9.77 4.21 17.88; P13 10.66 1.86 17.82; P14 7.20 4.18 17.63; P17 10.66 6.54 17.74; P21 10.66 -1.81 17.73; In25 10.78 2.06 15.20; In103 10.30 2.63 21.79; C104 9.17 4.48 21.58; H105 8.82 4.72 22.59; H106 9.77 5.32 21.24; H107 8.28 4.38 20.96; C108 12.43 2.78 22.20; H109 12.54 2.75 23.29; H110 13.00 1.95 21.79; H111 12.85 3.72 21.85; C112 9.23 0.77 22.12; H113 9.08 0.25 21.17; H114 9.79 0.12 22.79; H115 8.25 0.97 22.56", "the path's end": "In3 13.24 2.25 17.82; In4 9.73 4.28 18.53; P13 10.76 2.04 17.69; P14 7.25 4.17 17.62; P17 10.68 6.51 17.75; P21 10.78 -1.94 17.68; In25 10.76 2.05 15.13; In103 10.49 0.09 19.40; C104 9.57 4.07 20.70; H105 10.57 3.96 21.14; H106 9.10 4.96 21.12; H107 8.97 3.20 20.95; C108 12.36 -0.01 20.58; H109 12.06 -0.01 21.63; H110 12.96 -0.91 20.40; H111 13.02 0.85 20.42; C112 8.76 -0.02 20.72; H113 8.23 -0.95 20.55; H114 9.11 0.03 21.75; H115 8.08 0.81 20.53"}, "run_times": ["relaxations with the learned potential PET-MAD and D3(BJ) (102 atoms): 43 s on 8 vCPUs (AMD EPYC).", "search for the step's paths with the learned potential PET-MAD and D3(BJ) (115 atoms): 2,097 s on 16 vCPUs (AMD EPYC).", "r²SCAN+rVV10 relaxation in our DFT code, with the learned potential PET-MAD choosing the steps, 3 runs (102 to 115 atoms): 49 to 315 s each on 16 vCPUs (AMD EPYC, Intel Xeon).", "r²SCAN+rVV10 single point in our DFT code, with a search for lower electronic states, 5 runs (102 to 115 atoms): 159 to 434 s each on 16 vCPUs (AMD EPYC, Intel Xeon).", "r²SCAN+rVV10 relaxation of a molecule in our DFT code, with the learned potential PET-MAD choosing the steps (13 atoms): 17 s on 8 vCPUs (AMD EPYC).", "r²SCAN+rVV10 single point of a molecule in our DFT code, with a search for lower electronic states, 2 runs (13 atoms): 26 to 48 s each on 8 vCPUs (AMD EPYC).", "r²SCAN+rVV10 search for saddles and their ends in our DFT code, with the learned potential PET-MAD choosing the steps (115 atoms): 2,532 s on 16 vCPUs (Intel Xeon).", "rev-vdW-DF2 single point of a molecule in our DFT code, with a search for lower electronic states (13 atoms): 21 s on 8 vCPUs (AMD EPYC).", "RPBE single point of a molecule in our DFT code, with a search for lower electronic states (13 atoms): 12 s on 8 vCPUs (AMD EPYC).", "HSE06-D3(BJ) single point of a molecule in our DFT code, with a search for lower electronic states (13 atoms): 28 s on 8 vCPUs (AMD EPYC).", "ωB97M-V single point of a molecule in our DFT code, with a search for lower electronic states (13 atoms): 71 s on 8 vCPUs (AMD EPYC).", "rev-vdW-DF2 single point in our DFT code, with a search for lower electronic states (102 atoms): 98 s on 16 vCPUs (AMD EPYC).", "RPBE single point in our DFT code, with a search for lower electronic states (102 atoms): 91 s on 16 vCPUs (AMD EPYC).", "HSE06-D3(BJ) single point in our DFT code, with a search for lower electronic states (102 atoms): 28 s on one H200.", "ωB97M-V single point in our DFT code, with a search for lower electronic states (102 atoms): 105 s on one H200.", "r²SCAN+rVV10 single point in our DFT code, with a search for lower electronic states (102 atoms): 479 s on 32 vCPUs (AMD EPYC 9755).", "rev-vdW-DF2 single points on 2 structures in our DFT code, with a search for lower electronic states (115 atoms): 310 s on 16 vCPUs (AMD EPYC).", "RPBE single points on 2 structures in our DFT code, with a search for lower electronic states (115 atoms): 739 s on 16 vCPUs (Intel Xeon).", "HSE06-D3(BJ) single points on 2 structures in our DFT code, with a search for lower electronic states (115 atoms): 64 s on one H100.", "ωB97M-V single points on 2 structures in our DFT code, with a search for lower electronic states (115 atoms): 236 s on one H100.", "r²SCAN+rVV10 single points on 2 structures in our DFT code, with a search for lower electronic states (115 atoms): 1,421 s on 32 vCPUs (Intel Xeon).", "r²SCAN+rVV10 force constants by finite differences in our DFT code, 3 runs (102 to 115 atoms): 668 to 5,571 s each on 16 vCPUs (AMD EPYC, Intel Xeon).", "r²SCAN+rVV10 force constants by finite differences in our DFT code (13 atoms): 400 s on 8 vCPUs (AMD EPYC)."]}